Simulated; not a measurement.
{"formula": "ZrTi7N8", "space_group": "Fm-3m", "property": "plasma frequency and Fermi velocity", "method": {"name": "r²SCAN", "program": "The DFT code and BoltzTraP2 26.3.1", "known_error": "In our tests on 28 metals, its plasma frequencies missed the measured ones by 13% in the median and were mostly too high, most of all in the magnets Fe and FeSn, at 1.7 and 2.6 times the measured."}, "notes": ["BoltzTraP2 interpolated the bands from 5456 irreducible k-points. The sums over the Fermi surface are at 300 K, without spin–orbit coupling. The plasma frequency is Drude's, unscreened. All electrons are taken to have one mean free path λ, which isn't calculated. Correlations that make electrons heavier are left out."], "values": {"plasma_frequency_eV": 7.08, "rms_fermi_velocity_1e5_m_per_s": 6.78, "resistivity_times_mean_free_path_1e-16_ohm_m2": 6.86}, "structure": {"cell": {"a": 8.569}, "sites": [["Zr", "4a", 0, 0, 0], ["Ti", "4b", 0.5, 0.5, 0.5], ["Ti", "24d", 0, 0.25, 0.25], ["N", "8c", 0.25, 0.25, 0.25], ["N", "24e", 0.2561, 0, 0]], "relaxed_in": "r²SCAN", "starting_structure": "an ordered model of a disordered alloy, made by putting other elements into a structure from the Materials Project or the Crystallography Open Database and relaxing it with the learned potential PET-OMat"}, "ground_state": {"method": "r²SCAN", "program": "dft", "energy_above_hull_meV_per_atom": 33, "magnetic_order": "none"}, "run_times": {"this_property": ["r²SCAN single point with band energies, 2 runs (16 atoms, 7×7×7 k-mesh): 9 s (bands at 29 k-points) and 12 s (bands at 56 k-points) on 4 vCPUs (AMD EPYC).", "r²SCAN single point with band energies, 16 runs (16 atoms, 7×7×7 k-mesh): from 7 s (bands at 120 k-points) to 28 s (bands at 1,012 k-points) on 16 vCPUs, summing to 5.0 min.", "BoltzTraP2, band interpolation and Boltzmann transport, 6 runs (16 atoms): from 9 s (8 bands, 56 irreducible k-points) to 67 s (9 bands, 2,024 irreducible k-points) on 4 vCPUs (Intel Xeon), summing to 2.2 min.", "BoltzTraP2, band interpolation and Boltzmann transport (16 atoms, 9 bands, 5,456 irreducible k-points): 5.2 min on 32 vCPUs (Intel Xeon).", "Together these used 4.3 vCPU-hours."]}}